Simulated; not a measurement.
{"subject": "Diffusion of one Ru adatom on Cu(100) with Al in a quarter of its top layer", "series": ["Adatoms on Cu(100) with Al in a quarter of its top layer, in which the adatom changes", "Ru adatoms on Cu(100), with a solute in a quarter of its top layer, in which the solute changes"], "substrate": "The cell has Al₄Cu₇₆ and one adatom, in 10.07 × 10.07 Å at 90°, and is 22.6 Å high. It was cut from the fcc crystal (a = 3.561 Å in r²SCAN+rVV10), with close-packed rows along x, and its lowest 32 atoms are held. The added element's arrangement is a chosen model, p(2×2), and wasn't compared with others, such as mixed, clustered or misfitted ones. The clean slab was relaxed in each semilocal method, also from one random shake, which found nothing lower by over 0.02 eV. No other reconstruction was tried, whatever the real face does.", "method": {"r²SCAN+rVV10": "Plane-wave PAW in the DFT code, with a cutoff of 450 eV (the middle of a smooth one), 3 × 3 k-points centred on Γ, Gaussian smearing of 0.15 eV extrapolated to zero, and a dipole correction. Spin is collinear, with a free moment. Each site and saddle is converged to 0.03 eV/Å on DFT's own forces, and each saddle's DFT curvature along its path is negative or nearly zero, unless a doubt says otherwise. Forces had an SCF tolerance of 1e-6 eV an atom, which is looser than the default. Each energy had the default, and the program's search for lower electronic states.", "PBEsol": "Converged in the same way at its own lattice constant (+0.1%), with a cutoff of 420 eV. r²SCAN+rVV10's points didn't give its barriers, so it had a search of its own, from those paths.", "RPBE": "Converged in the same way at its own lattice constant (+3.2%), with a cutoff of 420 eV. r²SCAN+rVV10's points didn't give its barriers, so it had a search of its own, from those paths.", "search": "The learned potential PET-MAD-S v1.6.0 and then PET-OMat-S v1.0.0, corrected to this case's 24 r²SCAN+rVV10 points, proposed the structures. From 9 unlike places it found 1 site and traced 2 paths between sites, and 4 exchanges with one surface atom, of which DFT followed the lowest if it came within about 0.6 eV of the hops. Every energy here is DFT's, but which sites a saddle joins, and the stability of each point in other directions, rest on that corrected potential.", "left_out": "The energies have no zero-point or thermal part, and no spin–orbit coupling. The cell is neutral, and the surface has no defects but those named."}, "known_errors": ["No measurement on a strained, capped, alloyed or partly covered metal was compared. Against 87 measured barriers on flat faces, mostly of metals, r²SCAN+rVV10's median error is 26% (0.08 eV), more often too high than too low, which misses our mark of 20%. Between cases that share an adatom or a substrate and differ by over 0.1 eV, it has the right order in 169 of 186 pairs, with a mean error of 47% of the mean difference. The measurements have errors too, and those of different laboratories sometimes differ severalfold. On the 67 that all three have, the median errors are 25% in r²SCAN+rVV10, 26% in PBEsol and 19% in RPBE.", "Against 26 measured adsorption energies of metal atoms, nearly all on metals, r²SCAN+rVV10's median error is 26% (0.53 eV; always guessing the measured median gives 15%), and it binds too strongly in 21. That misses our mark of 10%.", "A harder search from other starts, begun on another potential, was made for 24 random cases of this sort. It changed none of 31 barriers by over 0.03 eV, and 2 more had a value in only one of the searches. Rearranged structures are only met by chance, and it met one over 0.1 eV below the usual search's lowest in 1 of those cases. In one its lowest site was 1.6 eV (20%) higher.", "In 15 random cases on flat metals, two more layers with a finer k-mesh and more vacuum changed barriers by a mean of 0.01 eV (2% of their mean size) and at most 0.03 eV, and adsorption energies by a mean of 0.04 eV (1% or less of their mean size) and at most 0.14 eV. In 1 case the larger cell gave no barrier. In one more the two cells' lowest sites were unlike structures, 2.8 eV apart.", "In 11 random cases on flat metals, a wider cell changed barriers by a mean of 0.01 eV (3% of their mean size) and at most 0.07 eV, and adsorption energies by a mean of 0.04 eV (1% of their mean size) and at most 0.11 eV. In one more the two cells' lowest sites were unlike structures, 1.1 eV apart."], "meanings": "An adsorption energy is from the clean slab and the free atom, and is negative where the atom binds. A barrier for hopping is the highest saddle on the lowest route that was found from the adatom's lowest site to a copy of it, less that site's energy. A structure counts as rearranged, and not as a site, if an atom of the slab has left its place, or if the adatom lies over 2 Å below where it would touch the slab from above (by covalent radii). In an exchange the adatom takes a surface atom's place, and that atom becomes the adatom. Its barrier also counts from the lowest site.", "doubts": ["Some of these results are doubtful; see the notes after them."], "energies_eV": {"barrier for hopping, in the easiest direction": {"r²SCAN+rVV10": 0.847, "PBEsol": 0.948, "RPBE": 0.956}, "barrier for exchange with a surface atom": {"r²SCAN+rVV10": 0.956, "PBEsol": 0.766, "RPBE": 0.672}, "adsorption energy": {"r²SCAN+rVV10": -4.222, "PBEsol": -4.936, "RPBE": -3.68}}, "agreement_between_methods": ["The barrier for hopping spans 0.109 eV among these 3 methods, or 12% of their mean size.", "The adsorption energy spans 1.256 eV among these 3 methods, or 29% of their mean size.", "Of the easiest hop and exchange, the easiest hop is lower in r²SCAN+rVV10, while exchange is lower in PBEsol and RPBE.", "They agree on the sign of each energy that more than one of them gives."], "rates_per_second": {"about": "At 25, 100, 250 and 400 °C, for crossing one copy of that saddle from the site that its barrier counts from, by transition-state theory with no tunnelling or recrossing. Every method takes r²SCAN+rVV10's prefactors, which treat the adatom alone, on a held slab, as a quantum harmonic oscillator. The prefactors haven't been checked against measurements, and an error of 0.1 eV in a barrier changes a rate 49-fold at 25 °C and 5.6-fold at 400 °C.", "hopping, in the easiest direction": {"prefactor": "3.4e12, 3.4e12, 3.4e12, 3.4e12 (from vibrations of 3.5, 3.8 and 4.8 THz at the site, and 3.6 and 5.2 THz across the saddle)", "r²SCAN+rVV10": "1.6e-2, 1.2e1, 2.3e4, 1.5e6", "PBEsol": "3.2e-4, 5.3e-1, 2.5e3, 2.7e5", "RPBE": "2.3e-4, 4.1e-1, 2.1e3, 2.3e5", "fastest_over_slowest": "70, 30, 11, 6.5"}, "exchange with a surface atom": {"prefactor": "3.4e12, 3.4e12, 3.4e12, 3.4e12 (assumed to be that for hopping in the easiest direction, so these rates may be tenfold off or more)", "r²SCAN+rVV10": "2.3e-4, 4.1e-1, 2.1e3, 2.3e5", "PBEsol": "3.8e-1, 1.5e2, 1.4e5, 6.2e6", "RPBE": "1.5e1, 2.8e3, 1.1e6, 3.1e7", "fastest_over_slowest": "6.3e4, 6.9e3, 5.4e2, 1.3e2"}}, "routes_in_r²SCAN+rVV10": {"barrier for hopping, in the easiest direction": "Routes of this height span the whole plane. On the corrected potential one of them has 2 moves, of 2.6 and 2.5 Å, and advances by (0.0, 5.0) Å.", "barrier for exchange with a surface atom": "On the corrected potential the Cu atom that is pushed out ends 3.5 Å from where the adatom was."}, "sites_and_saddles_in_r²SCAN+rVV10": {"lowest site": {"place": "a fourfold hollow", "nearest_neighbours_A": "1 Al at 2.42, 2 Cu at 2.46, 1 Cu at 2.47", "height_over_the_clean_slab's_outermost_atom_A": 1.59, "most_displaced_atom_of_the_slab": "Cu, by 0.08 Å", "adatom's_Bader_charge_e": -0.56, "adatom's_Hirshfeld_moment_muB": 1.96, "cell's_moment_muB": 2.15, "change_in_the_work_function_eV": -0.33, "atoms_around_the_adatom_A": "Ru 0.00 0.00 0.00; Al -1.32 1.32 -1.53; Cu -1.31 -1.28 -1.64; Cu 1.28 1.31 -1.64; Cu 1.29 -1.29 -1.67; Cu -0.03 0.03 -3.43"}, "saddle of the hop": {"energy_over_the_lowest_site_eV": 0.847, "place": "a bridge", "nearest_neighbours_A": "1 Al at 2.34, 1 Cu at 2.35", "height_over_the_clean_slab's_outermost_atom_A": 1.75, "most_displaced_atom_of_the_slab": "Cu, by 0.16 Å", "adatom's_Bader_charge_e": -0.52, "adatom's_Hirshfeld_moment_muB": 2.1, "cell's_moment_muB": 2.12, "change_in_the_work_function_eV": -0.37, "adatom's_rough_share_of_the_motion_along_the_path": 0.9, "atoms_around_the_adatom_A": "Ru 0.00 0.00 0.00; Al -1.46 0.00 -1.83; Cu 1.26 0.00 -1.98; Cu 1.20 2.46 -1.76; Cu 1.20 -2.46 -1.76; Cu -1.29 -2.50 -1.75; Cu -1.29 2.50 -1.75; Cu -0.09 -1.27 -3.63; Cu -0.09 1.27 -3.63; Al 3.67 0.00 -1.76"}, "saddle of the exchange": {"energy_over_the_lowest_site_eV": 0.956, "nearest_neighbours_A": "3 Cu at 2.36, 1 Al at 2.48, 1 Cu at 2.77", "height_over_the_clean_slab's_outermost_atom_A": 0.98, "most_displaced_atom_of_the_slab": "Cu, by 1.45 Å, with its neighbours 1 Cu at 2.26, 1 Cu at 2.27, 1 Ru at 2.36, 1 Al at 2.47, 1 Cu at 2.61 Å", "adatom's_Bader_charge_e": -0.54, "adatom's_Hirshfeld_moment_muB": 1.76, "cell's_moment_muB": 1.92, "change_in_the_work_function_eV": -0.05, "adatom's_rough_share_of_the_motion_along_the_path": 0.46, "atoms_around_the_adatom_A": "Ru 0.00 0.00 0.00; Cu 1.85 -0.98 -1.10; Cu -0.98 1.85 -1.10; Cu -1.67 -1.66 -0.21; Al 1.64 1.64 -0.90; Cu 0.37 0.37 -2.72; Cu 0.42 -2.10 -2.79; Cu -2.11 0.42 -2.79; Cu -0.73 -3.52 -1.09; Cu -3.53 -0.72 -1.09; Al 1.72 -3.41 -0.97; Al -3.41 1.72 -0.97; Cu -2.06 -2.06 -2.76; Cu 0.41 2.91 -2.85; Cu 2.91 0.41 -2.86"}, "end of the exchange": {"energy_over_the_lowest_site_eV": -0.5, "nearest_neighbours_A": "1 Cu at 2.47, 2 Cu at 2.52, 1 Cu at 2.55, 1 Cu at 2.58, 1 Cu at 2.59, 2 Cu at 2.63, 1 Cu at 2.66", "height_over_the_clean_slab's_outermost_atom_A": 0.02, "most_displaced_atom_of_the_slab": "Cu, by 2.44 Å, with its neighbours 2 Cu at 2.41, 1 Al at 2.41, 1 Ru at 2.47 Å", "place": "in the place of the atom that it pushed out", "adatom's_Bader_charge_e": -0.12, "adatom's_Hirshfeld_moment_muB": 1.36, "cell's_moment_muB": 1.3, "change_in_the_work_function_eV": -0.17, "atoms_around_the_adatom_A": "Ru 0.00 0.00 0.00; Cu -1.36 -1.36 1.54; Cu 2.51 -0.10 -0.11; Cu -0.11 2.51 -0.11; Cu 1.18 1.19 -1.92; Cu 1.16 -1.34 -1.88; Cu -1.34 1.16 -1.88; Cu -0.10 -2.63 -0.07; Cu -2.63 -0.09 -0.07; Cu -1.34 -1.34 -1.87; Al 2.37 2.38 -0.01; Al 2.38 -2.59 0.00; Al -2.60 2.38 -0.01; Cu -0.09 -0.09 -3.68; Al -2.68 -2.67 0.01"}}, "in_the_other_searches": {"PBEsol": {"lowest site": {"place": "a fourfold hollow", "nearest_neighbours_A": "1 Al at 2.35, 2 Cu at 2.42, 1 Cu at 2.43", "size_of_the_adatom's_moment_muB": 1.11}, "saddle of the easiest hop": {"place": "0.2 Å from a bridge", "nearest_neighbours_A": "1 Cu at 2.29, 1 Cu at 2.33", "size_of_the_adatom's_moment_muB": 1.55}}, "RPBE": {"lowest site": {"place": "a fourfold hollow", "nearest_neighbours_A": "1 Al at 2.40, 2 Cu at 2.49, 1 Cu at 2.51", "size_of_the_adatom's_moment_muB": 1.52}, "saddle of the easiest hop": {"place": "0.3 Å from a bridge", "nearest_neighbours_A": "1 Cu at 2.36, 1 Cu at 2.41", "size_of_the_adatom's_moment_muB": 2.05}}}, "clean_surface": {"work_function_eV": {"r²SCAN+rVV10": 4.65, "PBEsol": 4.62, "RPBE": 4.35}, "top_layer's_d_band_centre_from_the_Fermi_level_eV": {"r²SCAN+rVV10": {"Cu": -2.74}}}, "free_atom": {"moment_muB": {"r²SCAN+rVV10": 4.0, "PBEsol": 4.0, "RPBE": 4.0}}, "notes_on_the_results": {"doubts": ["RPBE converged on a lower saddle than the one given, which the search's last paths don't include, so it may have missed a lower route."]}, "run_times": ["r²SCAN+rVV10 relaxation of a bulk metal in the DFT code (1 atoms): 8 s on 8 vCPUs (AMD EPYC).", "r²SCAN+rVV10 relaxation of a clean slab (80 atoms): 361 s on 16 vCPUs (AMD EPYC).", "search for sites and paths on the learned potential PET-MAD-S v1.6.0 (81 atoms): 527 s on 8 vCPUs (AMD EPYC).", "r²SCAN+rVV10 single points that steer the search in the DFT code, 6 runs (81 atoms): 135 to 265 s each on 16 vCPUs (AMD EPYC, Intel Xeon).", "search for sites and paths on the learned potential PET-OMat-S v1.0.0, corrected to the DFT points so far, 8 runs (81 atoms): 140 to 253 s each on 8 vCPUs (Intel Xeon).", "r²SCAN+rVV10 points that settle a minimum, and its search for lower states, in the DFT code, 2 runs (81 atoms): 310 to 441 s each on 16 vCPUs (AMD EPYC).", "r²SCAN+rVV10 points that settle a saddle, and its search for lower states, in the DFT code, 3 runs (81 atoms): 453 to 667 s each on 16 vCPUs (AMD EPYC).", "r²SCAN+rVV10 single point of a clean slab, with the search for lower states, in the DFT code (80 atoms): 420 s on 16 vCPUs (AMD EPYC).", "r²SCAN+rVV10 states of a free atom in the DFT code (1 atoms): 40 s on 8 vCPUs (AMD EPYC).", "r²SCAN+rVV10 single points for the adatom's vibrations in the DFT code, 2 runs (81 atoms): 536 to 932 s each on 16 vCPUs (AMD EPYC, Intel Xeon).", "PBEsol relaxation of a bulk metal in the DFT code (1 atoms): 7 s on 8 vCPUs (AMD EPYC).", "PBEsol relaxation of a clean slab, 2 runs (80 atoms): 18 to 229 s each on 16 vCPUs (AMD EPYC).", "PBEsol single point of a clean slab, with the search for lower states, in the DFT code (80 atoms): 223 s on 16 vCPUs (AMD EPYC).", "PBEsol states of a free atom in the DFT code (1 atoms): 14 s on 8 vCPUs (AMD EPYC).", "PBEsol points that settle a minimum, and its search for lower states, in the DFT code, 2 runs (81 atoms): 223 to 294 s each on 16 vCPUs (AMD EPYC).", "PBEsol points that settle a saddle, and its search for lower states, in the DFT code, 3 runs (81 atoms): 324 to 560 s each on 16 vCPUs (AMD EPYC).", "PBEsol single points that steer the search in the DFT code, 5 runs (81 atoms): 113 to 368 s each on 16 vCPUs (AMD EPYC, Intel Xeon).", "RPBE relaxation of a bulk metal in the DFT code (1 atoms): 6 s on 8 vCPUs (AMD EPYC).", "RPBE relaxation of a clean slab, 2 runs (80 atoms): 19 to 221 s each on 16 vCPUs (AMD EPYC).", "RPBE single point of a clean slab, with the search for lower states, in the DFT code (80 atoms): 242 s on 16 vCPUs (AMD EPYC).", "RPBE states of a free atom in the DFT code (1 atoms): 16 s on 8 vCPUs (AMD EPYC).", "RPBE points that settle a minimum, and its search for lower states, in the DFT code, 2 runs (81 atoms): 290 to 392 s each on 16 vCPUs (AMD EPYC, Intel Xeon).", "RPBE points that settle a saddle, and its search for lower states, in the DFT code, 4 runs (81 atoms): 340 to 546 s each on 16 vCPUs (AMD EPYC, Intel Xeon).", "RPBE single points that steer the search in the DFT code, 4 runs (81 atoms): 90 to 184 s each on 16 vCPUs (AMD EPYC)."]}